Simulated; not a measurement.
{"formula": "BaSeF", "space_group": "C2/m", "property": "spin–orbit splittings at the band edges", "method": {"name": "r²SCAN with spin–orbit coupling", "program": "dft", "known_error": "In our tests on 11 semiconductors with no atom heavier than tellurium, r²SCAN's split-off energies were typically 5% under the measured ones (in Carrier and Wei, arXiv:cond-mat/0403409), while its gaps are usually too narrow, and its spin splittings have had only one test against measurement (Sakano et al., arXiv:1205.3005)."}, "notes": ["The bands, and so the gap, were made self-consistent with spin–orbit coupling, with no atom moved.", "The crystal has an inversion, which with time reversal keeps every level twofold, so no band's spins are split.", "Coordinates of k are in the reciprocal axes of the conventional cell.", "The remaining notes are on the crystal's structure and ground state.", "The gap in r²SCAN+rVV10 is typically 20 to 30% too narrow, by our tests."], "values": {"r²SCAN_gap_without_the_coupling_eV": 2.17, "r²SCAN_gap_with_the_coupling_eV": 2.15, "valence_top_at": "near k = (0.5, 0, 0.17)", "conduction_bottom_at": "near k = (0.62, 0, −0.38)", "valence_spin_splitting_meV": 0, "valence_spin_splitting_coefficient_α_eV_Å": 0, "conduction_spin_splitting_meV": 0, "conduction_spin_splitting_coefficient_α_eV_Å": 0}, "structure": {"cell": {"a": 6.273, "b": 6.371, "c": 7.453, "beta": 103.78}, "sites": [["Ba", "4i", 0.2073, 0, 0.8008], ["Se", "4i", 0.348, 0, 0.3702], ["F", "4g", 0, 0.238, 0]], "relaxed_in": "r²SCAN+rVV10", "starting_structure": "a calculated one, made by putting other elements into a structure from the Materials Project or the Crystallography Open Database and relaxing it with the learned potential PET-OMat"}, "ground_state": {"method": "r²SCAN+rVV10", "program": "dft", "energy_above_hull_meV_per_atom": 0, "magnetic_order": "none"}, "notes_on_the_results": {"notes": ["Without the coupling, neither edge is a threefold level that lies clear of the other bands, so no split-off energy is given."]}, "run_times": {"this_property": ["r²SCAN single point, 2 runs (6 atoms): 6 s (75 k-points) and 12 s (300 k-points) on 4 vCPUs (AMD EPYC).", "r²SCAN single point with band energies, 3 runs (6 atoms, 75 k-points): from 7 s (bands at 31 k-points) to 14 s (bands at 151 k-points) on 4 vCPUs (AMD EPYC), summing to 30 s.", "r²SCAN+SOC single point with band energies (6 atoms, 75 k-points, with a search for the band edges over many further k-points): 8 s on 16 vCPUs (AMD EPYC).", "Together these used 5.3 vCPU-minutes."]}}